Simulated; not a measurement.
{"material": "amorphous SiO₂/largely crystalline HfO₂ with an oxide layer of 50% Ce and 50% Li", "family": "dipole layers between amorphous silica and largely crystalline hafnia", "design": {"dopant": "Li", "codopant": "Ce", "share": 50}, "added_cations_1e14_per_cm2": {"Ce": 3.63, "Li": 3.63}, "method": "Learned potentials made this structure. NEP89 quenched the two films, and PET-MAD relaxed them, and then, with every mass set to 25 u, melted the middle of the stack at 5000 K, held it at 3200 K for 4.5 ps, cooled it to 1400 K in 9 ps and then to 100 K, and relaxed it. r²SCAN at 500 eV (PAW, Γ point, dipole correction) then relaxed it for up to 12 steps, towards 0.12 eV/Å. Atoms tagged 0 stayed where the potentials put them, and those tagged 2 moved as one body. The undoped stacks' and crystalline oxides' values were calculated beforehand in the DFT code, with the same PAW files. A threshold shift is the vacuum step of a blank, which is the same stack with a layer of HfO₂, less this stack's.", "check_against_measurements": "This method missed its check: for six elements, differences between mean shifts were 0.32 V off, where 0.25 was allowed and predicting no change gives 0.44. That supports a large change's direction, and not its size. The other quantities are unchecked. No measured shift was compared for Ce. No measured shift was compared for Li.", "limits": "There is no silicon channel, gate metal or fixed charge, and the layer was put at the interface by hand. The potentials have no explicit long-range electrostatics. PET-MAD's energies favour large dipoles more than r²SCAN's do, so it probably exaggerates differences between layers. The slab's free faces can set its gap. The melt's height is fixed by an assumed volume for each oxide, which the added thickness mostly repeats.", "note": "This is one small glass. Its step scatters from glass to glass by 0.6 to 1.2 V, depending on the layer, so only the mean of many is a prediction. A state's shares are as the DFT code divides it among the atoms, and another division would give other shares.", "zero_of_the_shifts": "The blank only adds HfO₂ to HfO₂, which should shift nothing, yet its vacuum step lies 0.26 ± 0.05 V from that of the stack with no layer, for an unknown cause. So the zero of these shifts is unsure by about that much, and those from the blank were mostly more negative than the measured ones.", "threshold_shift_of_all_cells_V": {"mean": -0.729, "standard_error": 0.064, "cells": 121, "mean_from_the_stack_with_no_layer": -0.467}, "r2SCAN": {"vacuum_step_hafnia_less_silica_eV": -0.783, "slab_gap_eV": 1.535, "highest_filled_state_shares": {"Si": 0.0, "O": 0.94, "Hf": 0.04, "Li": 0.01, "Ce": 0.01}, "lowest_empty_state_shares": {"Si": 0.0, "O": 0.04, "Hf": 0.0, "Li": 0.0, "Ce": 0.96}, "threshold_shift_V": -1.0, "largest_force_left_eV_per_angstrom": 0.097, "dopants": {"Ce": {"effective_coordination_number": 4.69, "oxygen_bond_angstrom": 2.207, "share_of_its_oxygens_on_Si": 0.5, "share_of_its_oxygens_on_Hf": 0.56}, "Li": {"effective_coordination_number": 3.45, "oxygen_bond_angstrom": 2.028, "share_of_its_oxygens_on_Si": 0.33, "share_of_its_oxygens_on_Hf": 0.73}}, "Si_O_Si_bridges": 40, "oxygens_on_one_Si": 16, "O_O_bonds": 0}, "structure_from_the_learned_potentials": {"cell_angstrom": [10.5, 10.5, 29.0], "elements": "Si Si Si O O Si O Si O O O O O Si O Si O Si O O O Si O O Si O O O O O Si Si Si O Si Si O Si O O O O Si O Si O O O O O Si Si O O O Si Si O O O Si O O Si O O O O O O O O O O Hf O Hf Hf Hf O O Hf O O O O O O Hf Hf O Hf Hf O O Hf Hf O O Hf Hf Hf O O O Hf O Hf O Hf Hf O O O O O Hf O O Hf O O O O O O O O O O Hf O O O O O Hf O O Hf O O O Hf Li Ce O O Ce O O O O Ce Ce O Li O Li O O Li", "tags": "011111111000010101011101111100100011001111100111110000000001000010010111211122221121122112212122121221212111221211121122111121211211222121222221111111111111111111", "positions_angstrom": [[6.223, 4.49, 6.776], [5.372, 4.42, 9.495], [8.66, 2.466, 11.014], [1.189, 7.074, 16.194], [9.254, 9.413, 12.768], [2.615, 5.507, 9.724], [1.195, 4.834, 9.391], [1.748, 6.205, 12.372], [2.886, 5.489, 11.361], [4.187, 0.811, 6.125], [7.568, 8.087, 6.227], [6.368, 3.982, 8.304], [7.666, 4.291, 6.028], [5.152, 8.564, 12.75], [9.73, 7.758, 7.708], [3.232, 10.481, 11.664], [4.166, 2.169, 8.319], [3.596, 0.183, 15.659], [9.373, 4.705, 7.962], [9.637, 1.434, 11.788], [3.007, 6.436, 17.748], [0.176, 4.389, 14.253], [4.89, 8.663, 6.58], [0.132, 9.934, 15.501], [7.893, 9.121, 12.023], [6.108, 5.725, 10.258], [7.739, 7.767, 11.062], [4.274, 0.836, 10.664], [3.679, 10.112, 8.419], [10.27, 10.38, 7.436], [7.516, 0.193, 9.518], [9.988, 9.17, 8.449], [6.169, 7.696, 7.036], [6.127, 0.39, 8.601], [6.393, 7.337, 10.23], [7.911, 5.444, 15.118], [9.416, 6.224, 5.678], [9.2, 7.764, 6.173], [9.603, 3.609, 10.328], [3.906, 4.89, 8.964], [9.476, 5.47, 14.611], [1.038, 7.301, 11.333], [1.792, 8.16, 10.146], [8.571, 9.499, 9.126], [10.389, 3.931, 8.975], [5.212, 7.882, 11.268], [8.133, 1.664, 9.644], [7.413, 2.931, 11.914], [2.592, 7.064, 9.26], [7.131, 10.284, 11.073], [9.216, 4.729, 6.332], [3.746, 9.859, 6.799], [6.428, 7.874, 8.659], [5.076, 3.48, 6.17], [2.205, 9.547, 6.258], [0.645, 10.102, 6.102], [0.906, 2.618, 6.433], [0.977, 9.071, 9.07], [0.717, 1.18, 5.63], [5.18, 3.364, 10.675], [3.995, 2.358, 6.699], [5.842, 6.102, 6.738], [2.51, 2.918, 6.307], [4.596, 0.791, 9.082], [2.776, 9.179, 10.864], [0.59, 2.769, 8.053], [10.373, 3.712, 5.756], [4.121, 3.457, 13.623], [10.183, 8.895, 5.407], [6.711, 8.972, 13.195], [2.006, 0.741, 12.316], [7.605, 7.032, 15.488], [9.78, 4.71, 21.771], [2.749, 1.483, 15.162], [8.279, 4.972, 18.202], [4.824, 3.188, 16.564], [1.031, 0.575, 22.064], [6.28, 8.483, 23.16], [2.776, 3.237, 23.163], [6.28, 9.957, 21.771], [6.935, 5.092, 13.899], [9.736, 2.26, 19.449], [6.279, 1.985, 21.578], [1.142, 6.164, 19.659], [2.05, 9.036, 18.787], [4.528, 1.94, 23.536], [1.03, 1.945, 23.536], [4.673, 0.709, 19.924], [6.201, 2.121, 19.52], [9.78, 3.239, 23.163], [2.781, 9.96, 21.777], [8.204, 10.248, 18.073], [6.277, 3.236, 23.162], [4.295, 9.921, 12.756], [1.03, 7.193, 23.536], [9.783, 8.488, 23.165], [1.089, 5.382, 17.623], [2.78, 1.987, 21.577], [6.277, 5.744, 18.011], [4.529, 0.573, 22.062], [4.527, 5.822, 22.056], [3.134, 7.277, 15.512], [6.283, 7.234, 21.574], [4.454, 5.976, 19.909], [8.025, 1.94, 23.534], [6.25, 8.678, 15.449], [8.007, 6.197, 19.902], [4.916, 9.894, 18.386], [8.031, 7.19, 23.53], [1.029, 5.827, 22.06], [6.186, 7.122, 19.49], [1.026, 4.387, 23.589], [9.62, 1.22, 17.744], [0.926, 1.105, 19.713], [7.838, 4.403, 16.33], [4.528, 4.382, 23.584], [3.208, 3.491, 15.455], [7.842, 3.303, 19.285], [9.786, 1.99, 21.579], [2.78, 8.486, 23.163], [4.774, 3.387, 19.281], [5.21, 0.071, 15.355], [2.393, 6.908, 13.647], [8.124, 0.794, 19.926], [8.028, 4.383, 23.585], [9.646, 6.316, 17.537], [9.782, 9.96, 21.776], [9.825, 9.034, 18.061], [10.215, 3.99, 18.513], [6.279, 4.707, 21.771], [2.816, 7.364, 19.516], [1.252, 4.446, 15.491], [4.531, 7.188, 23.529], [2.778, 7.237, 21.576], [9.79, 7.239, 21.577], [7.862, 9.601, 16.164], [8.028, 5.822, 22.058], [4.919, 8.284, 16.827], [2.776, 4.71, 21.774], [8.029, 0.572, 22.063], [4.532, 9.63, 23.588], [8.028, 9.632, 23.588], [1.032, 9.636, 23.593], [4.422, 4.768, 17.836], [3.128, 2.371, 19.713], [5.516, 4.433, 12.59], [6.371, 0.88, 17.886], [4.865, 7.699, 14.088], [0.15, 0.763, 13.472], [3.483, 0.369, 17.323], [3.979, 5.43, 15.713], [0.778, 5.004, 12.858], [10.312, 2.823, 14.08], [1.101, 10.481, 17.728], [9.783, 8.048, 15.946], [4.552, 8.472, 19.701], [9.838, 7.251, 19.586], [6.854, 8.869, 18.728], [6.004, 1.691, 11.445], [2.507, 3.898, 17.644], [2.819, 9.304, 15.384], [5.922, 1.741, 16.214]]}, "structure_after_r2SCAN": {"cell_angstrom": [10.5, 10.5, 29.0], "elements": "Si Si Si O O Si O Si O O O O O Si O Si O Si O O O Si O O Si O O O O O Si Si Si O Si Si O Si O O O O Si O Si O O O O O Si Si O O O Si Si O O O Si O O Si O O O O O O O O O O Hf O Hf Hf Hf O O Hf O O O O O O Hf Hf O Hf Hf O O Hf Hf O O Hf Hf Hf O O O Hf O Hf O Hf Hf O O O O O Hf O O Hf O O O O O O O O O O Hf O O O O O Hf O O Hf O O O Hf Li Ce O O Ce O O O O Ce Ce O Li O Li O O Li", "tags": "011111111000010101011101111100100011001111100111110000000001000010010111211122221121122112212122121221212111221211121122111121211211222121222221111111111111111111", "positions_angstrom": [[6.223, 4.49, 6.776], [5.366, 4.428, 9.476], [8.663, 2.456, 10.965], [1.487, 7.014, 16.009], [9.363, 9.356, 12.643], [2.65, 5.512, 9.61], [1.215, 4.834, 9.354], [1.928, 6.182, 12.262], [3.038, 5.514, 11.216], [4.187, 0.811, 6.125], [7.568, 8.087, 6.227], [6.368, 3.982, 8.304], [7.666, 4.291, 6.028], [5.252, 8.566, 12.688], [9.73, 7.758, 7.708], [3.278, 10.441, 11.634], [4.166, 2.169, 8.319], [3.892, 0.124, 15.525], [9.373, 4.705, 7.962], [9.609, 1.407, 11.738], [3.382, 6.422, 17.482], [0.436, 4.35, 14.129], [4.89, 8.663, 6.58], [0.422, 9.931, 15.238], [7.987, 9.114, 11.912], [6.13, 5.72, 10.236], [7.798, 7.741, 10.996], [4.31, 0.825, 10.664], [3.679, 10.112, 8.419], [10.27, 10.38, 7.436], [7.528, 0.218, 9.483], [9.988, 9.17, 8.449], [6.169, 7.696, 7.036], [6.127, 0.39, 8.601], [6.435, 7.324, 10.198], [8.218, 5.46, 14.879], [9.416, 6.224, 5.678], [9.2, 7.764, 6.173], [9.614, 3.623, 10.335], [3.94, 4.896, 8.85], [9.811, 5.523, 14.465], [1.123, 7.259, 11.281], [1.836, 8.145, 10.09], [8.571, 9.499, 9.126], [10.389, 3.931, 8.975], [5.268, 7.9, 11.211], [8.165, 1.683, 9.57], [7.41, 2.908, 11.861], [2.597, 7.071, 9.143], [7.183, 10.301, 11.037], [9.216, 4.729, 6.332], [3.746, 9.859, 6.799], [6.428, 7.874, 8.659], [5.076, 3.48, 6.17], [2.205, 9.547, 6.258], [0.645, 10.102, 6.102], [0.906, 2.618, 6.433], [0.977, 9.071, 9.07], [0.717, 1.18, 5.63], [5.173, 3.393, 10.662], [3.995, 2.358, 6.699], [5.842, 6.102, 6.738], [2.51, 2.918, 6.307], [4.596, 0.791, 9.082], [2.838, 9.145, 10.817], [0.59, 2.769, 8.053], [10.373, 3.712, 5.756], [4.402, 3.251, 13.495], [10.183, 8.895, 5.407], [6.817, 8.997, 13.091], [2.064, 0.733, 12.253], [7.915, 7.033, 15.288], [10.182, 4.738, 21.512], [3.007, 1.408, 15.066], [8.611, 4.964, 17.951], [5.156, 3.138, 16.365], [1.433, 0.603, 21.804], [6.682, 8.512, 22.901], [3.178, 3.265, 22.904], [6.682, 9.985, 21.512], [7.297, 5.177, 13.605], [10.111, 2.258, 19.199], [6.681, 2.013, 21.319], [1.534, 6.142, 19.42], [2.316, 8.976, 18.596], [4.93, 1.968, 23.277], [1.432, 1.973, 23.277], [5.077, 0.736, 19.684], [6.586, 2.141, 19.275], [10.182, 3.267, 22.904], [3.183, 9.988, 21.518], [8.57, 10.277, 17.802], [6.679, 3.264, 22.903], [4.34, 9.884, 12.735], [1.432, 7.221, 23.277], [10.185, 8.516, 22.906], [1.427, 5.354, 17.442], [3.182, 2.016, 21.318], [6.645, 5.76, 17.748], [4.932, 0.602, 21.803], [4.929, 5.85, 21.797], [3.439, 7.207, 15.375], [6.685, 7.262, 21.315], [4.846, 5.988, 19.637], [8.428, 1.969, 23.275], [6.576, 8.653, 15.278], [8.381, 6.2, 19.634], [5.327, 9.911, 18.18], [8.433, 7.219, 23.27], [1.431, 5.855, 21.801], [6.569, 7.142, 19.235], [1.428, 4.416, 23.33], [10.005, 1.222, 17.48], [1.327, 1.137, 19.422], [8.134, 4.396, 16.071], [4.93, 4.41, 23.325], [3.485, 3.401, 15.337], [8.226, 3.31, 19.041], [10.188, 2.018, 21.32], [3.182, 8.514, 22.904], [5.171, 3.409, 19.046], [5.491, 0.031, 15.187], [2.622, 6.888, 13.502], [8.522, 0.806, 19.659], [8.43, 4.411, 23.326], [9.973, 6.315, 17.327], [10.184, 9.988, 21.517], [10.17, 9.027, 17.772], [10.568, 3.982, 18.251], [6.681, 4.735, 21.512], [3.208, 7.362, 19.27], [1.547, 4.382, 15.329], [4.933, 7.217, 23.27], [3.18, 7.265, 21.317], [10.192, 7.267, 21.318], [8.197, 9.61, 15.909], [8.43, 5.85, 21.799], [5.291, 8.262, 16.688], [3.179, 4.738, 21.515], [8.432, 0.6, 21.804], [4.934, 9.658, 23.328], [8.43, 9.66, 23.329], [1.434, 9.664, 23.334], [4.815, 4.762, 17.602], [3.499, 2.354, 19.426], [5.664, 4.459, 12.554], [6.76, 0.901, 17.628], [5.081, 7.648, 14.0], [0.199, 0.721, 13.39], [3.823, 0.336, 17.186], [4.314, 5.347, 15.428], [1.038, 4.913, 12.723], [10.44, 2.828, 14.0], [1.458, 10.462, 17.488], [10.097, 7.98, 15.733], [4.924, 8.491, 19.472], [10.203, 7.255, 19.336], [7.256, 8.889, 18.5], [5.938, 1.689, 11.521], [2.873, 3.879, 17.446], [3.095, 9.242, 15.33], [6.249, 1.704, 15.963]]}, "run_times": ["melt and quench of 2 cells with the learned potential PET-MAD, 64 runs (162 atoms): 2,129 to 5,358 s each on 4 vCPUs (AMD EPYC, Intel Xeon).", "r²SCAN relaxation, 128 runs (162 atoms): 332 to 5,263 s each on 16 vCPUs (AMD EPYC, Intel Xeon).", "HSE06 single point, 4 runs (162 atoms): 456 to 1,578 s each on 16 vCPUs (AMD EPYC, Intel Xeon)."]}